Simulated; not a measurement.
{"formula": "C6H8CdN10O2", "space_group": "Fdd2", "property": "refractive index and optical absorption", "method": {"name": "r²SCAN+rVV10 by independent particles, moved to HSE06's gap, without excitons, local fields, phonons or spin–orbit coupling", "program": "dft", "known_error": "In our tests on 54 crystals with direct gaps over 1.2 eV, it missed the refractive index measured below the gap by 3% on average, while Abbe numbers were about a quarter too high, and absorption near the edge was often only half the measured."}, "notes": ["Local fields, which are strong in a molecule or a molecular ion, would lower the index most along its bonds, and can halve the birefringence, though they hardly changed a carbonate's.", "Coordinates of k are in the reciprocal axes of the conventional cell.", "The remaining notes are on the crystal's structure and ground state.", "The gap in r²SCAN+rVV10 is typically 20 to 30% too narrow, by our tests."], "values": {"refractive_index_at_long_wavelengths": 1.68, "electronic_permittivity": 2.84, "refractive_index_at_589_nm": 1.71, "refractive_index_at_589_nm_by_polarisation": {"along a": 1.8, "along b": 1.78, "along c": 1.54}, "birefringence_at_long_wavelengths": 0.245, "birefringence_at_589_nm": 0.267, "abbe_number": 37, "onset_of_direct_absorption_at_1_per_μm_eV": 5.71, "onset_above_band_gap_eV": 0.04, "onset_of_direct_absorption_at_10_per_μm_eV": 5.75, "direct_absorption_at_589_nm_per_μm": 0, "efficiency_of_an_ideal_solar_cell_0.5_μm_thick_by_direct_absorption_percent": 0.0}, "structure": {"cell": {"a": 16.035, "b": 19.308, "c": 7.395}, "sites": [["Cd", "8a", 0, 0, 0.0002], ["C", "16b", 0.0366, 0.1427, 0.7757], ["C", "16b", 0.1039, 0.3611, 0.4036], ["C", "16b", 0.1019, 0.1931, 0.7161], ["O", "16b", 0.0487, 0.0796, 0.7772], ["N", "16b", 0.0226, 0.1285, 0.2523], ["N", "16b", 0.0359, 0.3275, 0.3334], ["N", "16b", 0.0642, 0.1854, 0.2701], ["N", "16b", 0.0724, 0.0799, 0.1791], ["N", "16b", 0.1074, 0.4267, 0.4586], ["H", "16b", 0.0418, 0.2743, 0.318], ["H", "16b", 0.0749, 0.2402, 0.6603], ["H", "16b", 0.1111, 0.4583, 0.0842], ["H", "16b", 0.1435, 0.1682, 0.62]], "relaxed_in": "r²SCAN+rVV10", "starting_structure": "a measured one from the Crystallography Open Database"}, "ground_state": {"method": "r²SCAN+rVV10", "program": "dft", "energy_above_hull_meV_per_atom": 204, "magnetic_order": "none"}, "notes_on_the_results": {"notes": ["Every transition is moved up by 0.98 eV, which makes the least direct gap 5.71 eV, as in HSE06. The band gap in HSE06 is 5.67 eV, and without phonons nothing is absorbed between the two.", "The transition across r²SCAN+rVV10's least direct gap, at a point near k = (0, 0, 0.62), is weak: its Kane energy 2|p|²/m is 0.02 eV, as a mean over polarisations (0.00 along a, 0.06 along b and 0.00 along c). The first transition at that point whose mean Kane energy is 1 eV or more lies 0.17 eV higher. But absorption is strong just above that gap, so the transition across the least direct gap doesn't describe the edge.", "The polarisations' onsets lie close together: their spread, from where one reaches 1 per μm to where all do, is 0.04 eV.", "Up to 13 eV, the mean ε₂, smoothed, has peaks of 4.5 at 6.1 eV, 2.5 at 7.8 eV, 2.8 at 8.3 eV and 1.8 at 9.5 eV.", "The onsets share the error of HSE06's gap. In our tests on crystals other than halides to which it gave 4 to 6 eV, HSE06 missed 14 measured band gaps by 0.4 eV on average, nearly always too narrow, and 28 edges of absorption by as much, either way.", "The remaining notes are on the crystal's structure and ground state.", "Its volume ends 8% smaller and its cell's c ends 10% shorter than in the measured structure from which it began."]}, "run_times": {"this_property": ["HSE06 single point with band energies (54 atoms, 12 k-points, bands at 7 k-points): 1.8 min on 16 vCPUs (AMD EPYC).", "r²SCAN+rVV10 single point with independent-particle optics, 2 runs (54 atoms, 32 k-points): 44 s (1 k-point for the optics, 90 empty bands) and 6.6 min (135 empty bands) on 16 vCPUs (AMD EPYC).", "Together these used 2.4 vCPU-hours."]}}